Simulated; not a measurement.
{"series": "Wet etching of Si(NH₂)₃–NH₂, with 2 further water molecules", "what_changes": "the etchant", "about": "These values are gathered from the members' own records, and the series may have further members that aren't given here. A pair of members is compared in the methods that have both. The methods disagree on it if two put it in opposite orders, each by more than any stated margin, and it's otherwise too close to tell if one is within that margin. Signs are counted likewise. A percentage is null where the mean size is within the margin. Agreement between methods doesn't show that they're right.", "quantities": [{"quantity": "the free-energy barrier at 25 °C, in kJ/mol, as the largest rise from the separate reactants, their complex or an intermediate", "methods_and_checks": ["Each cluster is a free molecule, whose name gives the bond that breaks after a dash, or as atoms 1 and 2 of its SMILES, and one step's rate isn't a film's etch rate. The functionals' values are def2-TZVPD single points by PySCF 2.15.1, in SMD water unless another continuum is named, on B3LYP-D4's structures, which a learned potential proposed, and with B3LYP-D4's vibrations. Any CCSD(T) is Psi4 1.11's DLPNO, with MP2's correction to the basis limit and ωB97M-V's solvation. The separate reactants are the cluster alone, and the etchant with its waters, each at 1 mol/L but for water, which is pure. Every method's barrier is along the path whose top is the lowest found by ωB97M-V, though it may start from a minimum beside that path, and every method's highest free energy is on that same path, which needn't be the lowest by the other methods. These calculations missed their check against measurements. ωB97M-V's barriers are 13 kJ/mol (17%) off on average for molecules in water, and order 49 of 53 clearly different pairs rightly, but its differences are about as far off as the measured ones are large. Against films' etch rates it's 27 kJ/mol (30%) off for Si, Ge and their compounds, and 44 (54%) too low for metals' oxides. It orders only 24 of 35 clear pairs of films rightly, and wrongly makes nitride faster than silica in dilute HF, and Ge slower than Si in H₂O₂.", {"for": ["OH⁻", "H₃O⁺ (hydrolysis)"], "about": "Water's own path also runs in such a bath, so a barrier above water's doesn't mean that this etchant slows the step."}], "members": [{"member": "water", "note": "Associative.", "ωB97M-V": 79.9, "PBE0-D3(BJ)": 76.8, "r²SCAN-D4": 67.9, "LC-ωPBE-D3(BJ)": 79.9, "CCSD(T)": 89.5, "ωB97M-V in C-PCM": 82.2}, {"member": "OH⁻", "note": "Associative.", "ωB97M-V": 71.3, "PBE0-D3(BJ)": 74.8, "r²SCAN-D4": 68.4, "LC-ωPBE-D3(BJ)": 79.0, "CCSD(T)": 73.7, "ωB97M-V in C-PCM": 68.8}, {"member": "H₃O⁺ (hydrolysis)", "note": "Associative.", "ωB97M-V": 34.6, "PBE0-D3(BJ)": 36.3, "r²SCAN-D4": 37.9, "LC-ωPBE-D3(BJ)": 39.0, "CCSD(T)": 39.3, "ωB97M-V in C-PCM": 30.4}, {"member": "HF", "note": "Associative.", "ωB97M-V": 14.3, "PBE0-D3(BJ)": 18.8, "r²SCAN-D4": 17.7, "LC-ωPBE-D3(BJ)": 20.6, "CCSD(T)": 16.7, "ωB97M-V in C-PCM": 18.3}, {"member": "F⁻", "note": "Associative.", "ωB97M-V": 65.4, "PBE0-D3(BJ)": 69.9, "r²SCAN-D4": 61.7, "LC-ωPBE-D3(BJ)": 74.3, "CCSD(T)": 68.8, "ωB97M-V in C-PCM": 69.6}, {"member": "HF₂⁻", "note": "Associative.", "ωB97M-V": 51.8, "PBE0-D3(BJ)": 55.9, "r²SCAN-D4": 45.4, "LC-ωPBE-D3(BJ)": 54.0, "CCSD(T)": 59.6, "ωB97M-V in C-PCM": 62.7}, {"member": "H₃PO₄", "note": "Associative.", "ωB97M-V": 44.7, "PBE0-D3(BJ)": 49.5, "r²SCAN-D4": 49.2, "LC-ωPBE-D3(BJ)": 52.5, "ωB97M-V in C-PCM": 42.9}], "agreement": {"margin": 4.0, "all methods": {"on_each_member's_sign": {"agree": 7, "disagree": 0}, "on_each_pair's_order": {"agree": 18, "disagree": 0, "too_close_to_tell": 3}}, "PBE0-D3(BJ) against ωB97M-V": {"on_each_member's_sign": {"agree": 7, "disagree": 0}, "on_each_pair's_order": {"agree": 20, "disagree": 0, "too_close_to_tell": 1}, "mean_difference": 2.86, "mean_absolute_difference_as_percent_of_the_mean_size": 7.2, "mean_absolute_difference_in_changes_between_members_as_percent_of_their_mean_size": 10.4}, "r²SCAN-D4 against ωB97M-V": {"on_each_member's_sign": {"agree": 7, "disagree": 0}, "on_each_pair's_order": {"agree": 19, "disagree": 0, "too_close_to_tell": 2}, "mean_difference": -1.97, "mean_absolute_difference_as_percent_of_the_mean_size": 10.0, "mean_absolute_difference_in_changes_between_members_as_percent_of_their_mean_size": 26.2}, "LC-ωPBE-D3(BJ) against ωB97M-V": {"on_each_member's_sign": {"agree": 7, "disagree": 0}, "on_each_pair's_order": {"agree": 19, "disagree": 0, "too_close_to_tell": 2}, "mean_difference": 5.33, "mean_absolute_difference_as_percent_of_the_mean_size": 10.3, "mean_absolute_difference_in_changes_between_members_as_percent_of_their_mean_size": 14.2}, "ωB97M-V in C-PCM against ωB97M-V": {"on_each_member's_sign": {"agree": 7, "disagree": 0}, "on_each_pair's_order": {"agree": 20, "disagree": 0, "too_close_to_tell": 1}, "mean_difference": 1.84, "mean_absolute_difference_as_percent_of_the_mean_size": 8.3, "mean_absolute_difference_in_changes_between_members_as_percent_of_their_mean_size": 22.2}, "CCSD(T) against ωB97M-V": {"on_each_member's_sign": {"agree": 6, "disagree": 0}, "on_each_pair's_order": {"agree": 15, "disagree": 0}, "mean_difference": 5.05, "mean_absolute_difference_as_percent_of_the_mean_size": 9.5, "mean_absolute_difference_in_changes_between_members_as_percent_of_their_mean_size": 11.8}}}, {"quantity": "the path's highest free energy above the separate reactants at 25 °C, in kJ/mol", "methods_and_checks": ["Each cluster is a free molecule, whose name gives the bond that breaks after a dash, or as atoms 1 and 2 of its SMILES, and one step's rate isn't a film's etch rate. The functionals' values are def2-TZVPD single points by PySCF 2.15.1, in SMD water unless another continuum is named, on B3LYP-D4's structures, which a learned potential proposed, and with B3LYP-D4's vibrations. Any CCSD(T) is Psi4 1.11's DLPNO, with MP2's correction to the basis limit and ωB97M-V's solvation. The separate reactants are the cluster alone, and the etchant with its waters, each at 1 mol/L but for water, which is pure. Every method's barrier is along the path whose top is the lowest found by ωB97M-V, though it may start from a minimum beside that path, and every method's highest free energy is on that same path, which needn't be the lowest by the other methods. These calculations missed their check against measurements. ωB97M-V's barriers are 13 kJ/mol (17%) off on average for molecules in water, and order 49 of 53 clearly different pairs rightly, but its differences are about as far off as the measured ones are large. Against films' etch rates it's 27 kJ/mol (30%) off for Si, Ge and their compounds, and 44 (54%) too low for metals' oxides. It orders only 24 of 35 clear pairs of films rightly, and wrongly makes nitride faster than silica in dilute HF, and Ge slower than Si in H₂O₂.", {"for": ["OH⁻", "H₃O⁺ (hydrolysis)"], "about": "Water's own path also runs in such a bath, so a barrier above water's doesn't mean that this etchant slows the step."}], "members": [{"member": "water", "ωB97M-V": 79.9, "PBE0-D3(BJ)": 76.8, "r²SCAN-D4": 67.9, "LC-ωPBE-D3(BJ)": 79.9, "CCSD(T)": 89.5, "ωB97M-V in C-PCM": 82.2}, {"member": "OH⁻", "ωB97M-V": 71.3, "PBE0-D3(BJ)": 74.8, "r²SCAN-D4": 68.4, "LC-ωPBE-D3(BJ)": 79.0, "CCSD(T)": 73.7, "ωB97M-V in C-PCM": 68.8}, {"member": "H₃O⁺ (hydrolysis)", "ωB97M-V": -19.9, "PBE0-D3(BJ)": -21.7, "r²SCAN-D4": -21.7, "LC-ωPBE-D3(BJ)": -22.4, "CCSD(T)": -16.0, "ωB97M-V in C-PCM": -26.2}, {"member": "HF", "ωB97M-V": 3.9, "PBE0-D3(BJ)": 9.1, "r²SCAN-D4": -0.1, "LC-ωPBE-D3(BJ)": 4.3, "CCSD(T)": 10.3, "ωB97M-V in C-PCM": 18.3}, {"member": "F⁻", "ωB97M-V": 65.4, "PBE0-D3(BJ)": 69.9, "r²SCAN-D4": 61.7, "LC-ωPBE-D3(BJ)": 74.3, "CCSD(T)": 68.8, "ωB97M-V in C-PCM": 69.6}, {"member": "HF₂⁻", "ωB97M-V": 51.8, "PBE0-D3(BJ)": 55.9, "r²SCAN-D4": 45.4, "LC-ωPBE-D3(BJ)": 54.0, "CCSD(T)": 59.6, "ωB97M-V in C-PCM": 62.7}, {"member": "H₃PO₄", "ωB97M-V": 0.2, "PBE0-D3(BJ)": -7.9, "r²SCAN-D4": -8.2, "LC-ωPBE-D3(BJ)": -5.7, "ωB97M-V in C-PCM": 18.8}], "agreement": {"margin": 4.0, "all methods": {"on_each_member's_sign": {"agree": 5, "disagree": 1, "too_close_to_tell": 1}, "on_each_pair's_order": {"agree": 18, "disagree": 0, "too_close_to_tell": 3}}, "PBE0-D3(BJ) against ωB97M-V": {"on_each_member's_sign": {"agree": 5, "disagree": 0, "too_close_to_tell": 2}, "on_each_pair's_order": {"agree": 19, "disagree": 0, "too_close_to_tell": 2}, "mean_difference": 0.614, "mean_absolute_difference_as_percent_of_the_mean_size": 10.4, "mean_absolute_difference_in_changes_between_members_as_percent_of_their_mean_size": 12.1}, "r²SCAN-D4 against ωB97M-V": {"on_each_member's_sign": {"agree": 5, "disagree": 0, "too_close_to_tell": 2}, "on_each_pair's_order": {"agree": 19, "disagree": 0, "too_close_to_tell": 2}, "mean_difference": -5.6, "mean_absolute_difference_as_percent_of_the_mean_size": 13.4, "mean_absolute_difference_in_changes_between_members_as_percent_of_their_mean_size": 8.8}, "LC-ωPBE-D3(BJ) against ωB97M-V": {"on_each_member's_sign": {"agree": 5, "disagree": 0, "too_close_to_tell": 2}, "on_each_pair's_order": {"agree": 19, "disagree": 0, "too_close_to_tell": 2}, "mean_difference": 1.54, "mean_absolute_difference_as_percent_of_the_mean_size": 9.4, "mean_absolute_difference_in_changes_between_members_as_percent_of_their_mean_size": 13.3}, "ωB97M-V in C-PCM against ωB97M-V": {"on_each_member's_sign": {"agree": 5, "disagree": 0, "too_close_to_tell": 2}, "on_each_pair's_order": {"agree": 19, "disagree": 0, "too_close_to_tell": 2}, "mean_difference": 5.94, "mean_absolute_difference_as_percent_of_the_mean_size": 20.2, "mean_absolute_difference_in_changes_between_members_as_percent_of_their_mean_size": 23.3}, "CCSD(T) against ωB97M-V": {"on_each_member's_sign": {"agree": 5, "disagree": 0, "too_close_to_tell": 1}, "on_each_pair's_order": {"agree": 15, "disagree": 0}, "mean_difference": 5.58, "mean_absolute_difference_as_percent_of_the_mean_size": 11.5, "mean_absolute_difference_in_changes_between_members_as_percent_of_their_mean_size": 7.2}}}, {"quantity": "the free energy of the whole reaction with the neutral reagent, between separate molecules with no explicit water at 25 °C, in kJ/mol", "methods_and_checks": ["Each cluster is a free molecule, whose name gives the bond that breaks after a dash, or as atoms 1 and 2 of its SMILES, and one step's rate isn't a film's etch rate. The functionals' values are def2-TZVPD single points by PySCF 2.15.1, in SMD water unless another continuum is named, on B3LYP-D4's structures, which a learned potential proposed, and with B3LYP-D4's vibrations. Any CCSD(T) is Psi4 1.11's DLPNO, with MP2's correction to the basis limit and ωB97M-V's solvation. The separate reactants are the cluster alone, and the etchant with its waters, each at 1 mol/L but for water, which is pure.", "Against eight measured equilibria, ωB97M-V's net reactions are 28 kJ/mol (109%) too favourable for the four in which HF replaces a borate's OH, and 6 (47%) off on average for the rest.", {"for": ["HF"], "about": "Against the NBS tables (Wagman et al., J. Phys. Chem. Ref. Data 11, Suppl. 2, 1982), ωB97M-V in SMD hydrates a lone HF 14 kJ/mol (43%) too weakly, and a water 4 kJ/mol (16%) too strongly, which by itself makes the side with HF too high."}], "members": [{"member": "water", "ωB97M-V": -51.2, "PBE0-D3(BJ)": -48.8, "r²SCAN-D4": -53.6, "LC-ωPBE-D3(BJ)": -48.7, "CCSD(T)": -50.5, "ωB97M-V in C-PCM": -54.9}, {"member": "HF", "ωB97M-V": -97.4, "PBE0-D3(BJ)": -93.3, "r²SCAN-D4": -100.8, "LC-ωPBE-D3(BJ)": -94.6, "CCSD(T)": -95.3, "ωB97M-V in C-PCM": -98.0}, {"member": "H₃PO₄", "note": "The form of N[Si](N)(N)OP(=O)(O)O that is used has NH₃(Si) and O(P) in place of the named form's NH₂(Si) and OH(P), since none was found that is clearly lower by ωB97M-V.", "ωB97M-V": -85.9, "PBE0-D3(BJ)": -88.6, "r²SCAN-D4": -91.3, "LC-ωPBE-D3(BJ)": -91.4, "CCSD(T)": -85.3, "ωB97M-V in C-PCM": -76.3}], "agreement": {"margin": 4.0, "all methods": {"on_each_member's_sign": {"agree": 3, "disagree": 0}, "on_each_pair's_order": {"agree": 2, "disagree": 0, "too_close_to_tell": 1}}, "PBE0-D3(BJ) against ωB97M-V": {"on_each_member's_sign": {"agree": 3, "disagree": 0}, "on_each_pair's_order": {"agree": 3, "disagree": 0}, "mean_difference": 1.27, "mean_absolute_difference_as_percent_of_the_mean_size": 3.9, "mean_absolute_difference_in_changes_between_members_as_percent_of_their_mean_size": 14.7}, "r²SCAN-D4 against ωB97M-V": {"on_each_member's_sign": {"agree": 3, "disagree": 0}, "on_each_pair's_order": {"agree": 3, "disagree": 0}, "mean_difference": -3.73, "mean_absolute_difference_as_percent_of_the_mean_size": 4.8, "mean_absolute_difference_in_changes_between_members_as_percent_of_their_mean_size": 6.5}, "LC-ωPBE-D3(BJ) against ωB97M-V": {"on_each_member's_sign": {"agree": 3, "disagree": 0}, "on_each_pair's_order": {"agree": 2, "disagree": 0, "too_close_to_tell": 1}, "mean_difference": -0.0667, "mean_absolute_difference_as_percent_of_the_mean_size": 4.6, "mean_absolute_difference_in_changes_between_members_as_percent_of_their_mean_size": 18.0}, "CCSD(T) against ωB97M-V": {"on_each_member's_sign": {"agree": 3, "disagree": 0}, "on_each_pair's_order": {"agree": 3, "disagree": 0}, "mean_difference": 1.13, "mean_absolute_difference_as_percent_of_the_mean_size": 1.4, "mean_absolute_difference_in_changes_between_members_as_percent_of_their_mean_size": 3.2}, "ωB97M-V in C-PCM against ωB97M-V": {"on_each_member's_sign": {"agree": 3, "disagree": 0}, "on_each_pair's_order": {"agree": 3, "disagree": 0}, "mean_difference": 1.77, "mean_absolute_difference_as_percent_of_the_mean_size": 5.9, "mean_absolute_difference_in_changes_between_members_as_percent_of_their_mean_size": 28.8}}}]}